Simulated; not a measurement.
{"formula": "Mg2CrO4", "space_group": "C2/c", "property": "magnetocrystalline anisotropy and orbital moments", "method": {"name": "r²SCAN with spin–orbit coupling, in the projected form, by second variation, without the spins' canting", "program": "dft", "known_error": "Our tests hardly cover such a crystal, and so don't give its error. r²SCAN has no unique form for spins that can tilt. On 60 random magnets with small cells, in the DFT code but with older PAW data and coarser k-meshes, the spin–orbit part in its multicollinear form, which we trust less, differed from the projected form's by a median of 21%, and had the other sign for 6."}, "notes": ["These values belong to the calculated collinear order, which may well not be the real one, and another order would have others.", "The anisotropy field is 2K/M, the magnetic hardness is √(K/μ₀M²), and the bound on the energy product is for a coercivity as large as that field.", "An element's sites are numbered as they come in the structure.", "The remaining notes are on the crystal's structure and ground state.", "r²SCAN+U can choose the wrong magnetic order, or give one to a crystal that really has none.", "With a U, an order of the d orbitals can distort a crystal far more than it really does."], "caution": "Some of these results are doubtful; see the notes after them.", "values": {"anisotropy_constant_MJ_per_m3": 0.2, "anisotropy_energy_meV_per_magnetic_atom": 0.089, "easy_axis": "b", "hard_axis": "[0.41 0 1]", "direction_is_clear_of_the_known_error": null, "anisotropy_field_T": 1.5, "magnetic_hardness_parameter": 1.55, "bound_on_the_energy_product_kJ_per_m3": 21, "spin_magnetisation_T": 0.32, "orbital_moments_μB": {"spins along b": {"Cr": -0.043, "O2": 0.003}, "spins along [1 0 0.30]": {"Cr": -0.033, "O2": -0.001}}}, "structure": {"cell": {"a": 8.276, "b": 8.337, "c": 5.885, "beta": 134.48}, "sites": [["Mg", "4a", 0, 0, 0], ["Mg", "4e", 0, 0.3857, 0.25], ["Cr", "4c", 0.25, 0.25, 0], ["O", "8f", 0.0038, 0.2485, 0.9756], ["O", "8f", 0.2365, 0.0259, 0.9825]], "relaxed_in": "r²SCAN+U (U = 1 eV on Cr)", "starting_structure": "a calculated one from the Alexandria database"}, "ground_state": {"method": "r²SCAN+U", "program": "dft", "energy_above_hull_meV_per_atom": 55, "magnetic_order": "ferromagnetic"}, "notes_on_the_results": {"notes": ["These values may be far off, even in sign, since it is an insulator whose Cr has 2 of one spin's d orbitals, and none of the other's, over 80% full.", "Spin–orbit coupling is added to the collinear state by second variation. In r²SCAN the spin moments within atomic spheres are Cr 1.68 μB. This calculation leaves out the U, so its moments and gap differ from the ground state's. Without spin–orbit coupling, and on a rough k-mesh, the gap is about 0.5 eV.", "The easiest direction comes out as b. Spins along [1 0 0.30] cost 0.089 meV per magnetic atom more, and along [0.41 0 1], the hardest, 0.334. The barrier between the first two is K = 0.198 MJ/m³. In our tests on insulators semilocal functionals have missed by as much as this K, so which direction is easiest is in some doubt.", "In meV per magnetic atom, the energy along [1 0 0.30] less that along b is made of +0.106 from spin–orbit coupling in second variation and −0.017 from the dipolar fields between the atoms (without a sample's shape). Half the change in each element's spin–orbit energy is Mg −0.001, Cr +0.089, O +0.017. That splits what two elements cause together equally between them, and would add up to the first part if second order were exact.", "Orbital moments are means over a site's atoms, projected on orthogonalised (Löwdin) atomic orbitals, in second variation, and positive where parallel to the atom's spin.", "The dipolar part is summed over the spin density of the run without spin–orbit coupling. It leaves out each atom's field on itself, taking an atom to be all the points that lie nearest to it. With touching spheres as the atoms, it would be −0.018 meV per magnetic atom, in place of −0.017.", "In its projected form, r²SCAN sees the spin density only along the direction that is being tested, so a tilt of the spins away from that direction has no exchange field. Symmetry lets the spins cant when they lie along some of these directions. The projected form leaves out the energy of that canting, which can exceed the whole anisotropy, and reverse its sign. Second variation in the multicollinear form, which includes canting but can also give an ion a false anisotropy, above all one of spin ½, would make the whole energy along [1 0 0.30] less that along b +0.038 meV per magnetic atom, in place of +0.089.", "The finest k-mesh has 1,000 points, with a smearing of 0.05 eV. The directions are compared by their free energies at that smearing. The PAW data and the cutoff, of 594 eV, are the defaults of the DFT code.", "The anisotropy is for 0 K, and includes the dipolar energy. We haven't tested the orbital moments against measurements. The anisotropy belongs to the distorted crystal, and can be quite different in space group Imma, with which the relaxation began.", "The remaining notes are on the crystal's structure and ground state.", "The crystal's structure is within 0.1 Å of space group Imma.", "The crystal's relaxation began in space group Imma with 14 atoms in the primitive cell, and didn't keep that symmetry.", "In our tests on oxides of tetravalent or pentavalent Cr, so narrow a gap in r²SCAN with a U was typically a quarter of HSE06's. So it may be several times too narrow, though the only one that we could set against measurement was too wide."]}, "run_times": {"this_property": ["r²SCAN single point (14 atoms, 5×5×5 k-mesh, spin-polarised): 41 s on 4 vCPUs (Intel Xeon).", "NumPy and SciPy, dipolar sum over the spin density: 12 s on 4 vCPUs (Intel Xeon).", "r²SCAN single point with force-theorem magnetic anisotropy, continued from the converged state, 2 runs (14 atoms, 5×5×5 k-mesh, 10×10×10 k-mesh for the non-self-consistent bands, spin-polarised): 5.0 to 6.0 min each on 4 vCPUs (Intel Xeon).", "Together these used 47 vCPU-minutes."]}}